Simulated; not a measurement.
{"formula": "HfTiCSe", "space_group": "P-3m1", "property": "plasma frequency and Fermi velocity", "method": {"name": "r²SCAN", "program": "The DFT code and BoltzTraP2 26.3.1", "known_error": "In our tests on 28 metals, its plasma frequencies missed the measured ones by 13% in the median and were mostly too high, most of all in the magnets Fe and FeSn, at 1.7 and 2.6 times the measured."}, "notes": ["BoltzTraP2 interpolated the bands from 1414 irreducible k-points. The sums over the Fermi surface are at 300 K, without spin–orbit coupling. The plasma frequency is Drude's, unscreened. All electrons are taken to have one mean free path λ, which isn't calculated. Correlations that make electrons heavier are left out."], "structure": {"cell": {"a": 3.361, "c": 12}, "sites": [["Hf", "2d", "1/3", "2/3", 0.1005], ["Ti", "2d", "1/3", "2/3", 0.4127], ["C", "1a", 0, 0, 0], ["C", "1b", 0, 0, 0.5], ["Se", "2d", "1/3", "2/3", 0.7389]], "relaxed_in": "r²SCAN", "starting_structure": "a calculated one from the Open Quantum Materials Database"}, "values": {"plasma_frequency_eV": 2.57, "rms_fermi_velocity_1e5_m_per_s": 4.59, "resistivity_times_mean_free_path_1e-16_ohm_m2": 37.1, "lowest_plasma_frequency_eV": 1.99, "highest_plasma_frequency_eV": 2.81, "resistivity_times_mean_free_path_along_best_axis_1e-16_ohm_m2": 30.9, "resistivity_times_mean_free_path_along_worst_axis_1e-16_ohm_m2": 61.5}, "ground_state": {"method": "r²SCAN", "program": "dft", "energy_above_hull_meV_per_atom": 13, "magnetic_order": "none"}, "notes_on_the_results": {"notes": ["The plasma frequency is 2.81 eV in the ab plane and 1.99 along c, with a root mean square of 2.57. On their own k-mesh, these sums have 0.18 states per eV and atom at the Fermi level.", "The resistivity times λ is 30.9 × 10⁻¹⁶ Ω m² in the ab plane and 61.5 along c, with a harmonic mean of 37.1."]}, "run_times": {"this_property": ["r²SCAN single point with band energies (8 atoms, 576 k-points, bands at 88 k-points): 19 s on 4 vCPUs (AMD EPYC).", "r²SCAN single point with band energies, 6 runs (8 atoms, 576 k-points): from 8 s (bands at 218 k-points) to 21 s (bands at 1,414 k-points) on 16 vCPUs (AMD EPYC), summing to 77 s.", "BoltzTraP2, band interpolation and Boltzmann transport, 4 runs (8 atoms, 5 bands): from 3 s (88 irreducible k-points) to 12 s (1,414 irreducible k-points) on 4 vCPUs (AMD EPYC), summing to 24 s.", "Together these used 23 vCPU-minutes."]}}